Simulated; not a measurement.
{"formula": "ScWFe4", "space_group": "F-43m", "property": "magnetic ground state among collinear orders", "method": {"name": "r²SCAN", "program": "dft", "known_error": "On metals of V to Ni other than oxides and halides in our tests, it told rightly whether a magnet has a net moment or is an antiferromagnet in 82 of 96, made strong magnets' net moments 14% too large on average, and gave moments to 13 of 22 that have no magnetic order. Its competing phases and elements may have used any of our builds. Put on one zero, their energies agreed within 0.13 meV per atom in nine of ten, but about one magnetic run in fifty ended in another state."}, "notes": ["The moments are spins alone, and a site's is that within a sphere whose radius is about 0.4 of its atom's shortest bond.", "The values with spin–orbit coupling rest on a further run, with no atom moved and the spins started along c. All the others leave it out.", "The polarisation is averaged over about 0.1 eV.", "Moments that are too large can reverse the polarisation's sign, as they do in iron.", "r²SCAN puts the magnetic metals Cr, Fe and Co too low in energy beside many of their compounds, so one that has been made can seem unstable, most of all where that element is among its competing phases.", "In our tests r²SCAN made most magnetic metals' net moments too large, a few by over half. A weak moment can be several times too large, and even a large one may not be real.", "The magnetic orders were compared without spin–orbit coupling, which is strong on W, and can change which is lowest."], "caution": "Some of these results are doubtful; see the notes after them.", "values": {"magnetic_order": "ferrimagnetic", "kind_of_order_is_decided_in_this_method": true, "net_moment_μB_per_formula_unit": 7.9, "magnetisation_T": 1.13, "site_moments_μB": {"Sc": -0.34, "W": -0.73, "Fe": 2.44}, "spin_polarisation_at_fermi_level_percent": 21, "with_spin_orbit": {"sizes_of_spin_moments_μB": {"Sc": 0.33, "W": 0.69, "Fe": 2.44}, "net_spin_moment_μB_per_formula_unit": 7.95}, "without_it_on_the_same_k_points": {"sizes_of_spin_moments_μB": {"Sc": 0.33, "W": 0.7, "Fe": 2.44}, "net_spin_moment_μB_per_formula_unit": 7.96}, "list_of_orders": [{"order": "parallel spins on Fe with W opposed", "energy_meV_per_magnetic_atom": 0}, {"order": "spins opposed in 1/4 of the Fe–Fe pairs at 2.43 Å and half at 4.21 Å", "energy_meV_per_magnetic_atom": 62}, {"order": "spins opposed in 1/3 of the Fe–Fe pairs at 2.43 Å and 2/3 at 4.21 Å", "energy_meV_per_magnetic_atom": 125}, {"order": "spins opposed in 2/3 of the Fe–Fe pairs at 2.43 Å and 1/3 at 4.21 Å", "energy_meV_per_magnetic_atom": 243}]}, "structure": {"cell": {"a": 6.873}, "sites": [["Sc", "4a", 0, 0, 0], ["W", "4c", 0.25, 0.25, 0.25], ["Fe", "16e", 0.6248, 0.6248, 0.6248]], "relaxed_in": "r²SCAN", "starting_structure": "a calculated one from the Alexandria database"}, "ground_state": {"method": "r²SCAN", "program": "dft", "energy_above_hull_meV_per_atom": 155}, "notes_on_the_results": {"notes": ["By their coarse meshes of k-points, the list's energies can be several meV off.", "This is the lowest state found from nine collinear starts. The list's distances and energies, per Fe, are from rougher runs with fewer k-points, on the structure relaxed from parallel spins. With the two compared states relaxed and with the full k-points, the best other state whose large spins aren't parallel lies 61 meV per Fe higher. The list leaves out further states, from +74 up."]}}